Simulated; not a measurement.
{"formula": "Ti2Ta2Zn", "space_group": "Fmmm", "property": "magnetic ordering temperature, exchange couplings and magnons", "method": {"name": "r²SCAN linear response, with a classical Monte Carlo", "program": "The DFT code and UppASD 6.0.2"}, "notes": ["The spins are turned slightly, with all the electrons free to relax, and the energy is mapped on E = −Σ J e·e over pairs of unit vectors, so a positive J favours parallel spins.", "The model leaves out anisotropy, which can hold a collinear order against a small gain.", "The Curie–Weiss temperature is much rougher than an ordering temperature, and can have the wrong sign where couplings compete.", "A coupling's neighbours are the number of such pairs that an atom of its first site has, on average.", "The values leave out spin–orbit coupling.", "The remaining notes are on the crystal's structure and ground state.", "r²SCAN can give a metal moments that are too large, or that the real one lacks, and can choose the wrong order."], "caution": "Some of these results are doubtful; see the notes after them.", "values": {"neel_temperature_K": null, "mean_field_temperature_K": null, "curie_weiss_temperature_K": 208, "model_keeps_the_order": false, "magnon_bandwidth_meV": null, "mean_spins_with_what_they_induce_μB": {"Ti": 0.79}, "chief_couplings": [{"pair": "Ti–Ti", "distance_Å": 2.78, "neighbours": 4, "spins": "parallel", "J_meV": 18.6}, {"pair": "Ti–Ti", "distance_Å": 3.51, "neighbours": 2, "spins": "parallel", "J_meV": -7.9}, {"pair": "Ti–Ti", "distance_Å": 4.3, "neighbours": 2, "spins": "parallel", "J_meV": 1.1}, {"pair": "Ti–Ti", "distance_Å": 5.09, "neighbours": 4, "spins": "opposed", "J_meV": -1.3}, {"pair": "Ti–Ti", "distance_Å": 5.55, "neighbours": 4, "spins": "parallel", "J_meV": 1.7}, {"pair": "Ti–Ti", "distance_Å": 6.69, "neighbours": 4, "spins": "parallel", "J_meV": -1.1}, {"pair": "Ti–Ti", "distance_Å": 7.19, "neighbours": 2, "spins": "opposed", "J_meV": -1.2}, {"pair": "Ti–Ti", "distance_Å": 8.38, "neighbours": 4, "spins": "opposed", "J_meV": -1.0}]}, "structure": {"cell": {"a": 3.508, "b": 4.305, "c": 22.461}, "sites": [["Ti", "8i", 0, 0, 0.4051], ["Ta", "8i", 0, 0, 0.1961], ["Zn", "4a", 0, 0, 0]], "relaxed_in": "r²SCAN", "starting_structure": "a calculated one from the Alexandria database"}, "ground_state": {"method": "r²SCAN", "program": "dft", "energy_above_hull_meV_per_atom": 64, "magnetic_order": "antiferromagnetic"}, "repeats": [{"of": "the spins' linear response", "report": ["It gave no result. No other code that we have gives this response for a metal."]}], "notes_on_the_results": {"notes": ["In this calculation it is a metal.", "All of one atom's couplings add up to: Ti +62.4 meV. In such a sum each counts as positive where it favours this order. The model fades them out between 12 and 24 Å, and each sum is of the faded ones, though the chief couplings are given whole. In the model, parallel spins lie 4.4 meV per spin above this order, with the structure held.", "Cooled in UppASD, the model ends in a spiral or canted state, 0.84 meV per spin below this order. That gain is 2.6% of the cooled state's energy. In that state the Ti–Ti pairs at 2.78 Å that are parallel in this order have a mean cosine of +0.81, and the Ti–Ti pairs at 3.51 Å that are parallel in this order have a mean cosine of +0.31.", "In a classical Monte Carlo (UppASD) the cooled state orders at 98 K, against 246 K in mean field. Since that state isn't the collinear order that was calculated, neither of its temperatures is given as a value. Couplings from small turns may not hold so far from the calculated order, so they suggest only that turning some spins would lower it. Moments this small change their size as they turn, which the model leaves out, so the temperatures may be wrong by a factor of two or more.", "The response is on a k-mesh of 1,071 points, with a smearing of 0.1 eV.", "A metal's distant couplings converge slowly. In our test on 142 metals of up to 16 atoms, by the force theorem, a k-mesh 1.5 times as fine, with the couplings faded out by 36 Å, changed the mean-field temperature by a median 1%. It changed those stiffnesses and magnon speeds that we would give as values by a median 3%, and one in ten by over 14%, and it reversed the order's stability against small turns in 9 of the metals."]}, "run_times": {"this_property": ["r²SCAN single point (5 atoms, 200 k-points, spin-polarised, light settings): 6 s on 4 vCPUs (AMD EPYC).", "r²SCAN single point with exchange couplings (5 atoms, 1,071 k-points, spin-polarised): 18 min on 16 vCPUs (Intel Xeon).", "UppASD, classical Heisenberg Monte Carlo temperature scan with the model's ground state (2 spins and 1,368 couplings per cell, supercells of some thousands of spins): 12 min on 4 vCPUs (AMD EPYC).", "Together these used 5.7 vCPU-hours."]}}